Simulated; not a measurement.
{"formula": "BiCrO3", "space_group": "P2_1/c", "property": "effective masses", "method": {"name": "r²SCAN+U without spin–orbit coupling or phonons, as the bare bands' conductivity masses, averaged over each edge's carriers at 300 K", "program": "The DFT code and BoltzTraP2 26.3.1", "known_error": "We have no test on magnets, whose masses depend strongly on the functional and the U."}, "notes": ["A carrier's mass is the harmonic mean over directions.", "The distance to the next band is the least at one k-point, among the states within 0.1 eV of the edge.", "Spin–orbit coupling on its heavy atoms can change the masses markedly.", "The moments are held in their order, which a real crystal may have lost at 300 K. Another order, even of nearly the same energy, can halve or double a heavy mass.", "These masses can depend strongly on the U, and with the same U two codes differed by a quarter in one of our tests. Real carriers in such a crystal may hop as small polarons, which are left out.", "Coordinates of k are in the reciprocal axes of the conventional cell.", "The remaining notes are on the crystal's structure and ground state.", "In our tests on oxides, the gap in r²SCAN with a U missed measured ones by 0.5 eV on average, and was about as often too wide as too narrow.", "With spin–orbit coupling a gap in r²SCAN+U is usually too narrow, so it needn't be nearer the real one than the gap without.", "r²SCAN+U can choose the wrong magnetic order, or give one to a crystal that really has none."], "caution": "The crystal's structure or ground state is in some doubt; see the notes after the results.", "structure": {"cell": {"a": 7.147, "b": 5.035, "c": 7.182, "beta": 104.08}, "sites": [["Bi", "4e", 0.1535, 0.2646, 0.1553], ["Cr", "4e", 0.4251, 0.7531, 0.0571], ["O", "4e", 0.1691, 0.6188, 0.5473], ["O", "4e", 0.3114, 0.0936, 0.4403], ["O", "4e", 0.4388, 0.5667, 0.3117]], "relaxed_in": "r²SCAN+U (U = 1 eV on Cr)", "starting_structure": "a calculated one from the Alexandria database"}, "values": {"electron_mass_mₑ": 1.4, "electron_masses_by_direction_mₑ": {"along b": 0.88, "at 3° from the normal to the bc plane": 1.5, "at 3° from c": 2.5}, "electron_density_of_states_mass_mₑ": 2.3, "effective_density_of_conduction_states_at_300_K_per_cm3": 8.6e+19, "conduction_bottom_at": "near k = (0.48, 0.28, 0.04)", "distance_to_the_next_conduction_band_of_its_spin_eV": 0.38, "hole_mass_mₑ": 2.4, "hole_masses_by_direction_mₑ": {"at 8° from the normal to the ab plane": 1.6, "at 8° from a": 2.2, "along b": 6.3}, "hole_density_of_states_mass_mₑ": 2.5, "effective_density_of_valence_states_at_300_K_per_cm3": 9.9e+19, "valence_top_at": "zone-boundary point k = (0.5, 0.5, 0)", "distance_to_the_next_valence_band_of_its_spin_eV": 0.29}, "ground_state": {"method": "r²SCAN+U", "program": "dft", "energy_above_hull_meV_per_atom": 42, "magnetic_order": "antiferromagnetic"}, "notes_on_the_results": {"notes": ["The remaining notes are on the crystal's structure and ground state.", "Another structure of this formula, one from the Materials Project in space group Pnma, lies 22 meV per atom below the crystal.", "Another structure of this formula, a measured one (COD 4004038) in space group C2/c, lies 22 meV per atom below the crystal."]}, "run_times": {"this_property": ["r²SCAN+U single point with band energies, 6 runs (20 atoms, 168 k-points, spin-polarised): from 26 s (bands at 1 k-point) to 2.2 min (bands at 320 k-points) on 16 vCPUs (AMD EPYC), summing to 8.7 min.", "BoltzTraP2, band interpolation and Boltzmann transport (20 atoms, 10 bands, 553 irreducible k-points): 7 s on 4 vCPUs (AMD EPYC).", "Together these used 2.3 vCPU-hours."]}}